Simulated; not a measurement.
{"formula": "RbInP2O7", "space_group": "P2_1/c", "property": "surface energy and band edges", "of": {"face": "(1 1 0)", "termination": "O, with half a plane of Rb2O2 at 0.32 Å and Rb at 1.10 Å beneath it as cut"}, "method": {"name": "r²SCAN on a slab, with HSE06 for the band edges that are marked so", "program": "dft", "known_error": "In our tests on ten faces, ionisation energies were on average 0.4 eV off in HSE06 and 0.8 in r²SCAN, and up to 1.1 and 1.7 too low (MgO), and seven faces' affinities 0.3 and 0.4 eV off on average, and up to 0.9 and 1.2; the surface energy is untested."}, "notes": ["The band edges are the crystal's own, and leave out the face's states in the gap.", "The cut isn't flat, but goes round some atoms.", "The cut breaks 12.9 Rb–O (2.87 to 3.34 Å) and 3.7 In–O (2.13 to 2.15 Å) bonds per nm², for the two new faces together.", "The slab is bare and stoichiometric. A learned potential (PET-OMat) chose its cut and starting positions, from which r²SCAN relaxed it, with its middle held. A reconstruction may have been missed.", "The remaining notes are on the crystal's structure and ground state.", "The gap in r²SCAN is typically 20 to 30% too narrow, by our tests."], "structure": {"cell": {"a": 7.553, "b": 10.481, "c": 8.536, "beta": 105.56}, "sites": [["Rb", "4e", 0.1844, 0.1818, 0.0536], ["In", "4e", 0.2362, 0.5992, 0.2573], ["P", "4e", 0.1302, 0.5988, 0.8257], ["P", "4e", 0.4375, 0.6364, 0.6889], ["O", "4e", 0.0067, 0.0016, 0.2215], ["O", "4e", 0.0755, 0.731, 0.7539], ["O", "4e", 0.1371, 0.5913, 0.0022], ["O", "4e", 0.3232, 0.604, 0.5194], ["O", "4e", 0.335, 0.5687, 0.8109], ["O", "4e", 0.3697, 0.0805, 0.7672], ["O", "4e", 0.4528, 0.7217, 0.2302]], "relaxed_in": "r²SCAN", "starting_structure": "a measured one from the Crystallography Open Database", "slab": {"atoms": 132, "thickness_A": 17.9, "surface_cell": {"a": 8.54, "b": 12.92, "gamma": 81.0}}}, "values": {"surface_energy_J_per_m2": 0.53, "ionisation_energy_eV": 7.0, "electron_affinity_eV": 2.16, "ionisation_energy_hse06_eV": 7.88, "electron_affinity_hse06_eV": 1.87, "gap_at_face_eV": 3.66, "filled_surface_states_above_valence_top_eV": 0.81, "empty_surface_states_below_conduction_bottom_eV": 0.37, "tensile_surface_stress_averaged_over_directions_N_per_m": 0.8, "outer_atoms_move_out_from_slab_middle_A": {"O": 0.03}}, "ground_state": {"method": "r²SCAN", "program": "dft", "energy_above_hull_meV_per_atom": 0, "magnetic_order": "none"}, "run_times": {"this_property": ["The learned potential PET-OMat, first guess at the structure, which DFT may not use (44 atoms): 16 s on 4 vCPUs (Intel Xeon).", "The learned potential PET-OMat, screening and relaxations of candidate slabs, 4 runs: from 3.4 min (at most 128 atoms, 1 face) to 21 min (at most 200 atoms, 7 faces) on 16 vCPUs (AMD EPYC), summing to 42 min.", "r²SCAN relaxation in a fixed cell, 6 runs (cell with vacuum): from 30 s (88 atoms, 4 k-points, 8 steps) to 3.2 min (132 atoms, 4 k-points, 9 steps) on 16 vCPUs, summing to 13 min.", "r²SCAN single point, 12 runs: from 7 s (44 atoms, 18 k-points) to 95 s (132 atoms, 6 k-points, cell with vacuum) on 16 vCPUs, summing to 7.6 min.", "r²SCAN single point with band energies, 3 runs (132 atoms, 6 k-points, cell with vacuum): from 4.0 min (bands at 14 k-points) to 5.2 min (bands at 17 k-points) on 16 vCPUs (Intel Xeon), summing to 14 min.", "r²SCAN single point with band energies, 2 runs (44 atoms, bands at 1 k-point): 37 s (8 k-points) and 44 s (12 k-points) on 4 vCPUs (Intel Xeon).", "HSE06 single point (44 atoms, 8 k-points): 32 s on 32 vCPUs (Intel Xeon).", "HSE06 single point, 3 runs (88 atoms, cell with vacuum): from 2.1 min (2 k-points) to 3.9 min (4 k-points) on 16 vCPUs (Intel Xeon), summing to 8.4 min.", "Together these used 23 vCPU-hours.", "These runs were for 3 cuts of its faces together."]}}